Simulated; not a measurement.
{"step": "Ge• + H₂O → Ge–OH + H", "site": "a dangling bond on Ge, backed by three O", "place": "3.7 Å into the amorphous GeO₂ from interface 2, Ge(001) under GeO₂", "stack": "GeO₂ on Ge(001)", "series": ["a molecule that passivates one dangling bond and frees an H atom (at H104, a dangling bond on Ge, backed by three O) in a stack of GeO₂ on Ge(001), by the molecule", "the step X• + H₂O → X–OH + H (X is the site's own atom), at the dangling bonds in a stack of GeO₂ on Ge(001)"], "model": "The clean cell has 193 atoms and is 11.4 × 11.4 Å in the plane. It repeats 18 Å of Ge and 11 Å of amorphous GeO₂, with no vacuum. In the plane the Ge has r²SCAN's lattice constant (a = 5.677 Å). The film is one small, fully bonded network of about 3.6 g/cm³, which stands in for the glass. The channel's atoms with one, two and three bonds to O number 4, 4 and 0 at interface 1, and 1, 4 and 3 at interface 2. The cell is one of 48 networks that were annealed by switching bonds under a model of springs, with six H atoms on chosen sorts of site. The learned potential PET-MAD relaxed the lowest, and r²SCAN chose among eight for a low energy, a clean gap, a small field in the channel and a usual density. The cell was aged until 47 anneals and pushes with PET-MAD proposed nothing that r²SCAN put 0.01 eV lower. r²SCAN then relaxed its atoms and its period. A real interface has many local structures, and this is only one.", "method": "Plane-wave PAW DFT in our DFT code, with waves that fade out about a cutoff of 510 eV and end at 561, the one k-point (¼, ¼, ¼) and 0.01 eV of Gaussian smearing. A model of springs sketched routes for this step, with its possible partners and the sides from which they meet. A learned potential followed those, and proposed 4 routes. The meta-GGA r²SCAN took a single point at each one's top, and relaxed the ends of each, with all atoms free in a fixed lattice. It ran a climbing-image nudged elastic band of five inner images on 3 of them, and the one with about the lowest top is given, with a preference for the named bonds and for low ends. The screened hybrid HSE06 then relaxed that route's ends and band again. The values in the double range-separated hybrid HISS and the long-range corrected hybrid LC-ωPBE are single points on HSE06's structures. The values in r²SCAN+rVV10 and the GGA RPBE are single points on r²SCAN's structures. The periodic images of each stage's fitted dipole are removed by this study's own model of layered dielectrics. Every functional's start, top and end were solved with a search for lower electronic states. This is one step at one site of one model, and another mechanism can be lower. The energies have no vibrations, tunnelling or temperature.", "known_errors": "Against 10 measured activation energies of H₂'s reaction with dangling bonds and of the H's loss, with zero-point terms, HSE06 was 0.35 eV off on average (16% of their size). That missed our marks, but beat predicting no change between like cases. The others' mean misses were: HISS 0.36 eV (17%), r²SCAN 0.39 eV (18%). At the Si and Ge of a channel, its barriers counted from H₂ in the gas were on average 0.33 eV too low (21%), and its energies to free an H atom 0.48 eV too high (18%). Some of the measured barriers count from H₂ dissolved in the oxide, which could move that first error by 0.1 eV (6%) either way. Those are all in Si, SiGe, SiC or SiO₂, and no other material's, passivant's or step's energy was checked. In 162 cases drawn at random, a wider search from another seed found a top over 0.1 eV lower in r²SCAN for 11, by up to 1.05 eV (65% of its barrier). In 124 cases, VASP's r²SCAN barrier on the same structures differed by 0.01 eV on average (0.9%). A site alone was relaxed once from the clean stack's structure, with no search for lower forms. ", "notes": ["In HSE06 and r²SCAN the H that is given off ends bonded to Ge5, and not as a free atom.", "In r²SCAN another route's start, with the reactants placed otherwise, lies 0.19 eV under this one's, so the barrier from there is that much higher."], "conventions": "The reaction energy is the end's less the start's. Each is this route's own local minimum, with the reactants or the products side by side, and their lowest form can lie well under it. Atoms keep their numbers in the clean stack, but for added ones and the site's own H, which follow those, and z runs across the layers. Each near atom is given in one periodic image, so a bond may cross the cell's edge. An IAO charge is an atom's charge in our DFT code's intrinsic atomic orbitals.", "bonds_in_HSE06": {"broken": ["Ge5–Ge13", "O194–H196"], "formed": ["Ge5–H196", "Ge103–O194"]}, "barrier_eV": {"HSE06": 1.69, "HISS": 1.74, "LC-ωPBE": 1.69, "r²SCAN": 1.64, "r²SCAN+rVV10": 1.64, "RPBE": 1.7}, "reverse_barrier_eV": {"HSE06": 1.61, "HISS": 1.73, "LC-ωPBE": 1.62, "r²SCAN": 1.56, "r²SCAN+rVV10": 1.56, "RPBE": 1.56}, "reaction_energy_eV": {"HSE06": 0.08, "HISS": 0.01, "LC-ωPBE": 0.07, "r²SCAN": 0.07, "r²SCAN+rVV10": 0.08, "RPBE": 0.14}, "eV over the neutral dangling bond alone and H₂O in the gas": {"start": {"HSE06": -0.1, "HISS": -0.16, "LC-ωPBE": -0.11, "r²SCAN": -0.35, "r²SCAN+rVV10": -0.57, "RPBE": 0.41}, "top": {"HSE06": 1.59, "HISS": 1.58, "LC-ωPBE": 1.58, "r²SCAN": 1.29, "r²SCAN+rVV10": 1.07, "RPBE": 2.11}, "end": {"HSE06": -0.02, "HISS": -0.15, "LC-ωPBE": -0.04, "r²SCAN": -0.28, "r²SCAN+rVV10": -0.48, "RPBE": 0.55}}, "agreement_of_the_functionals": {"spread_of_the_barrier": "0.10 eV, or 6% of HSE06's barrier", "all_give_the_reaction_energy_one_sign": true}, "paths": {"HSE06": {"distance_along_it_angstrom": [0.0, 1.87, 3.34, 4.93, 5.61, 6.98, 7.98], "uncorrected_energy_eV": [0.0, 1.69, 1.36, 1.27, 0.73, 0.12, 0.08], "lengths_angstrom": {"Ge5–Ge13": [2.45, 2.45, 2.44, 2.45, 2.7, 3.35, 3.39], "Ge5–H196": [3.88, 3.96, 3.23, 2.36, 1.57, 1.51, 1.52], "Ge103–O194": [2.46, 2.04, 1.74, 1.72, 1.72, 1.73, 1.73], "O194–H196": [0.97, 1.45, 2.41, 3.05, 3.34, 2.38, 2.57]}}, "r²SCAN": {"distance_along_it_angstrom": [0.0, 1.87, 2.97, 4.32, 5.38, 6.47, 7.78], "uncorrected_energy_eV": [0.0, 1.64, 1.44, 1.32, 0.6, 0.13, 0.07], "lengths_angstrom": {"Ge5–Ge13": [2.45, 2.45, 2.45, 2.45, 2.75, 3.28, 3.37], "Ge5–H196": [3.94, 3.93, 3.46, 2.68, 1.56, 1.51, 1.52], "Ge103–O194": [2.48, 2.04, 1.76, 1.73, 1.73, 1.73, 1.73], "O194–H196": [0.97, 1.46, 2.21, 2.7, 3.21, 2.5, 2.57]}}}, "hydrogen's_vibrations_in_r²SCAN": {"moving_atoms_with_all_others_held": ["H196"], "harmonic_modes_per_cm": {"start": [507, 1169, 3535], "top": ["800i", 667, 1523], "end": [683, 711, 2177]}, "zero_point_energy_to_add_eV": {"barrier": {"H": -0.187, "D": -0.132}, "reverse_barrier": {"H": -0.086, "D": -0.061}, "reaction_energy": {"H": -0.102, "D": -0.072}}}, "rates": {"about": "Estimates as (kT/h) exp(−barrier/kT), with any zero-point term above, and with no entropy or tunnelling. They are for atoms that already lie as at that end, so the supply of a reactant isn't in them. A barrier under 0.15 eV has none, nor has a path with no top between its ends, or an end that is held or that lies over a dip. The isotope ratio is from the harmonic partition functions of the modes above. An error of 0.1 eV is a factor of 18 at 125 °C, and of 6 at 400 °C.", "forward at 125 °C": {"log10_per_second": {"HSE06": -6.1, "HISS": -6.7, "LC-ωPBE": -6.1, "r²SCAN": -5.5, "r²SCAN+rVV10": -5.5, "RPBE": -6.2}, "spread_in_decades": 1.2, "rate_over_that_with_D_for_every_moving_H": 5.2}, "forward at 400 °C": {"log10_per_second": {"HSE06": 1.9, "HISS": 1.5, "LC-ωPBE": 1.9, "r²SCAN": 2.3, "r²SCAN+rVV10": 2.3, "RPBE": 1.8}, "spread_in_decades": 0.8, "rate_over_that_with_D_for_every_moving_H": 2.8}, "reverse at 125 °C": {"log10_per_second": {"HSE06": -6.4, "HISS": -7.9, "LC-ωPBE": -6.5, "r²SCAN": -5.7, "r²SCAN+rVV10": -5.7, "RPBE": -5.7}, "spread_in_decades": 2.2, "rate_over_that_with_D_for_every_moving_H": 2.3}, "reverse at 400 °C": {"log10_per_second": {"HSE06": 1.7, "HISS": 0.8, "LC-ωPBE": 1.7, "r²SCAN": 2.1, "r²SCAN+rVV10": 2.1, "RPBE": 2.1}, "spread_in_decades": 1.3, "rate_over_that_with_D_for_every_moving_H": 1.8}}, "electrons_in_HSE06": {"gap of Ge, eV": 0.67, "start": {"iao_charges": {"O194": -0.74, "H195": 0.38, "H196": 0.4, "Ge103": 1.23}, "hirshfeld_spins": {"Ge103": 0.5, "O142": 0.14, "O194": 0.1, "O152": 0.1}, "localised orbitals over the valence edge of Ge": [{"eV": -0.56, "spin": "up", "filling": 1.0, "largest_shares": {"Ge103": 0.44, "O142": 0.14, "O152": 0.11, "O194": 0.11}}]}, "top": {"iao_charges": {"O194": -0.69, "H195": 0.38, "H196": 0.09, "Ge103": 1.44}, "hirshfeld_spins": {"O194": 0.45, "Ge103": 0.19, "H196": 0.17, "O142": 0.1}, "localised orbitals over the valence edge of Ge": [{"eV": -1.33, "spin": "up", "filling": 1.0, "largest_shares": {"H196": 0.23, "O194": 0.21, "O142": 0.09, "Ge103": 0.07}}, {"eV": 1.63, "spin": "down", "filling": 0.0, "largest_shares": {"O194": 0.13, "H196": 0.09, "Ge103": 0.05, "O142": 0.04}}]}, "end": {"iao_charges": {"O194": -0.83, "H195": 0.39, "H196": -0.06, "Ge103": 1.66}, "hirshfeld_spins": {"Ge13": 0.41}, "localised orbitals over the valence edge of Ge": [{"eV": 0.61, "spin": "down", "filling": 0.0, "largest_shares": {"Ge13": 0.3, "Ge21": 0.05, "Ge18": 0.05}}]}}, "ends_in_HSE06": {"start": [{"atom": "O194", "bonds_angstrom": {"H196": 0.968, "H195": 0.986}, "bond_angles_degrees": [103.8]}, {"atom": "H195", "bonds_angstrom": {"O194": 0.986}}, {"atom": "H196", "bonds_angstrom": {"O194": 0.968}}, {"atom": "Ge103", "bonds_angstrom": {"O177": 1.768, "O152": 1.777, "O142": 1.826}, "bond_angles_degrees": [99.2, 103.5, 104.9]}], "end": [{"atom": "O194", "bonds_angstrom": {"H195": 0.972, "Ge103": 1.725}, "bond_angles_degrees": [124.4]}, {"atom": "H195", "bonds_angstrom": {"O194": 0.972}}, {"atom": "H196", "bonds_angstrom": {"Ge5": 1.517}}, {"atom": "Ge103", "bonds_angstrom": {"O177": 1.725, "O194": 1.725, "O152": 1.737, "O142": 1.757}, "bond_angles_degrees": [102.8, 105.7, 106.6, 112.1, 113.0, 115.6]}]}, "near_atoms_in_HSE06_angstrom": {"start": {"H196": [1.28, -0.04, 1.14], "O194": [1.59, 0.26, 0.27], "Ge103": [0.16, -0.83, -1.41], "H195": [1.36, 1.22, 0.26], "O160": [-0.71, 1.24, 2.24], "O177": [1.12, -2.22, -0.88], "O142": [-1.47, -1.55, -1.79], "O149": [0.88, 2.71, 0.47], "O159": [-2.95, 0.19, -0.12], "O143": [1.34, -1.9, 1.99], "O152": [0.72, -0.5, -3.07], "Ge130": [2.13, -2.44, 0.5], "Ge108": [-2.79, -0.4, -1.76], "Ge100": [-0.12, 2.87, 1.92], "O162": [-2.53, -2.35, 1.11], "O157": [-2.39, 1.02, -2.67], "Ge123": [-3.47, -0.86, 1.15], "Ge5": [-1.72, 0.54, 3.53], "O169": [3.72, -1.79, 0.22], "Ge114": [1.87, 0.6, -3.71], "O154": [-3.1, -0.24, 2.74], "O179": [3.74, 0.13, 2.18], "O189": [3.31, 0.53, -2.75], "Ge116": [1.84, 3.92, -0.39], "O140": [2.82, 2.96, -1.44], "Ge8": [0.82, -2.7, 3.49], "Ge120": [4.57, -0.37, 0.73], "Ge107": [4.04, 1.75, -1.75], "O180": [4.71, 0.99, -0.33], "Ge13": [-3.03, 1.97, 5.03]}, "top, those over 0.1 Å from the start": {"H196": [0.0, 0.0, 0.0], "O194": [1.41, 0.25, -0.2], "H195": [1.24, 1.22, -0.07], "O152": [0.63, -0.37, -2.99]}, "end, those over 0.1 Å from the start": {"H196": [-0.6, -0.77, 1.6], "O194": [-0.24, 0.56, -0.57], "Ge103": [0.08, -0.85, -1.5], "H195": [0.4, 1.27, -0.4], "O160": [-0.93, 1.7, 2.58], "O177": [0.92, -2.07, -0.61], "O149": [1.0, 2.63, 0.46], "O159": [-3.17, 0.2, -0.15], "O143": [1.59, -1.94, 2.2], "O152": [0.78, -0.58, -3.06], "Ge130": [2.14, -2.32, 0.59], "Ge100": [0.02, 3.0, 1.9], "O162": [-2.67, -2.36, 1.02], "Ge123": [-3.6, -0.86, 1.14], "Ge5": [-1.22, -0.03, 2.77], "O169": [3.51, -1.41, 0.04], "O154": [-3.0, -0.22, 2.66], "O179": [3.66, 0.33, 2.16], "O140": [2.9, 3.1, -1.49], "Ge8": [0.91, -2.73, 3.64], "Ge120": [4.53, -0.18, 0.73], "Ge107": [4.07, 1.84, -1.78], "O180": [4.76, 1.16, -0.33], "Ge13": [-2.95, 1.79, 5.05]}}, "other_routes_in_r²SCAN": ["Its top lies 0.25 eV under the given one's, and in it O149–H195 also breaks, O194–H195 also forms and Ge103–O194 doesn't change as named.", "Its top lies 0.02 eV over the given one's."], "run_times": ["r²SCAN relaxation in our DFT code (193 atoms): 119 s on 16 vCPUs (AMD EPYC).", "r²SCAN single point with a search for lower states in our DFT code, 5 runs (192 to 195 atoms): 159 to 795 s each on 16 vCPUs (AMD EPYC, AMD EPYC 9755).", "sketches of the reaction's routes from a model of springs: 6 s on 2 vCPUs (Intel Xeon).", "searches for saddles and their ends with a learned potential, and not DFT (195 atoms): 156 s on one shared H100.", "r²SCAN single point in our DFT code, 4 runs (195 atoms): 145 to 220 s each on 16 vCPUs (AMD EPYC, Intel Xeon).", "r²SCAN relaxation of a reaction's end in our DFT code, 9 runs (192 to 195 atoms): 168 to 1,282 s each on 16 vCPUs (AMD EPYC, Intel Xeon).", "r²SCAN elastic band in our DFT code, 3 runs (195 atoms): 4,340 to 6,610 s each on 32 vCPUs (AMD EPYC, Intel Xeon).", "HSE06 relaxation in our DFT code (193 atoms): 317 s on 32 vCPUs (AMD EPYC).", "HSE06 single point with a search for lower states in our DFT code, 2 runs (192 to 193 atoms): 48 to 85 s each on one H200.", "HSE06 relaxation of a reaction's end in our DFT code, 2 runs (195 atoms): 574 to 1,233 s each on 32 vCPUs (AMD EPYC, AMD EPYC 9755).", "HSE06 elastic band in our DFT code (195 atoms): 12,864 s on 60 vCPUs (AMD EPYC).", "HSE06 single point with a search for lower states in our DFT code, 3 runs (195 atoms): 1,214 to 2,351 s each on 32 vCPUs (AMD EPYC, Intel Xeon).", "HSE06 relaxation of a reaction's end in our DFT code (192 atoms): 23 s on one H200.", "HISS single point with a search for lower states in our DFT code, 3 runs (195 atoms): 906 to 3,959 s each on 32 vCPUs (AMD EPYC, Intel Xeon).", "HISS single point with a search for lower states in our DFT code, 2 runs (192 to 193 atoms): 60 to 116 s each on one H200.", "RPBE single point with a search for lower states in our DFT code, 5 runs (192 to 195 atoms): 150 to 789 s each on 16 vCPUs (AMD EPYC, AMD EPYC 9R45, Intel Xeon).", "r²SCAN+rVV10 single point with a search for lower states in our DFT code, 5 runs (192 to 195 atoms): 278 to 926 s each on 16 vCPUs (AMD EPYC, Intel Xeon).", "LC-ωPBE single point with a search for lower states in our DFT code, 3 runs (195 atoms): 2,567 to 5,044 s each on 32 vCPUs (AMD EPYC).", "LC-ωPBE single point with a search for lower states in our DFT code, 2 runs (192 to 193 atoms): 115 to 174 s each on one H200.", "r²SCAN displacements of hydrogen in our DFT code, 3 runs (195 atoms): 834 to 1,441 s each on 16 vCPUs (AMD EPYC 9755, Intel Xeon, Intel Xeon 6975P-C)."]}